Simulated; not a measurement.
{"formula": "Sc3OsC4", "space_group": "C2/m", "property": "Mössbauer parameters", "of": {"nucleus": "189Os"}, "method": {"name": "r²SCAN", "program": "dft", "known_error": "These runs use's own PAW data, which differ from the ground state's."}, "notes": ["The parameters are for atoms at rest. Velocities are for the γ ray of 36.2 keV. The coupling is eQVzz, for the ground level's tabulated quadrupole moment Q of +860 mb (Stone, IAEA, INDC(NDS)-0833, 2021).", "The isomer shift is against a source of ¹⁸⁹Ir, from the density at the nucleus by a straight line that is fitted to the measured shifts of 5 sites. So few sites, none of them in an alloy, make the known error itself unsure, and three of them are complex ions, which we calculated in salts of our own choice. We haven't compared this nucleus's calculated couplings with measured ones.", "Spin–orbit coupling is left out, which can move the gradients at and beside Os. In our tests it moved some heavy elements' by next to nothing, and Bi's in Bi₂Se₃ by over half."], "structure": {"cell": {"a": 12.795, "b": 4.465, "c": 6.703, "beta": 105.2}, "sites": [["Sc", "2a", 0, 0, 0], ["Sc", "2c", 0, 0, 0.5], ["Sc", "4i", 0.3079, 0, 0.4036], ["Sc", "4i", 0.3104, 0, 0.9056], ["Os", "4i", 0.4996, 0, 0.2648], ["C", "8j", 0.1276, 0.1613, 0.3151], ["C", "8j", 0.1287, 0.1608, 0.813]], "relaxed_in": "r²SCAN", "starting_structure": "a measured one from the Crystallography Open Database"}, "values": {"sites": {"Os": {"isomer_shift_mm_per_s": -0.06, "quadrupole_coupling_mm_per_s": 28.09, "Vzz_1e21_V_per_m2": 39.4, "asymmetry": 0.24, "Vzz_axis": "along c"}}}, "ground_state": {"method": "r²SCAN", "program": "dft", "energy_above_hull_meV_per_atom": 0, "magnetic_order": "none"}, "notes_on_the_results": {"notes": ["By Löwdin's projections in the DFT code, Os's d orbitals hold 6.86 electrons, and dxy + dx²−y² − (dxz + dyz)/2 − dz² is −0.05, with z along the axis of Vzz. These counts move charge from anions to cations, so they compare only between sites with like neighbours, and to about 0.03 electron. A positive imbalance makes Vzz more positive, but uneven p orbitals, which aren't counted, often outweigh it."]}, "run_times": {"this_property": ["r²SCAN single point with electric field gradients (16 atoms, 1,024 k-points): 2.8 min on 4 vCPUs (Intel Xeon).", "r²SCAN single point with electric field gradients on a coarser k-mesh as a check (16 atoms, 576 k-points): 49 s on 4 vCPUs (Intel Xeon).", "r²SCAN single point (16 atoms, 576 k-points): 19 s on 16 vCPUs (AMD EPYC).", "Together these used 20 vCPU-minutes."]}}